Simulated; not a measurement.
{"material": "amorphous SiO₂/largely crystalline HfO₂ with an oxide layer of 75% Lu and 25% Rb", "family": "dipole layers between amorphous silica and largely crystalline hafnia", "design": {"dopant": "Rb", "codopant": "Lu", "share": 75}, "added_cations_1e14_per_cm2": {"Lu": 5.44, "Rb": 1.81}, "method": "Learned potentials made this structure. NEP89 quenched the two films, and PET-MAD relaxed them, and then, with every mass set to 25 u, melted the middle of the stack at 5000 K, held it at 3200 K for 4.5 ps, cooled it to 1400 K in 9 ps and then to 100 K, and relaxed it. r²SCAN at 500 eV (PAW, Γ point, dipole correction) then relaxed it for up to 12 steps, towards 0.12 eV/Å. Atoms tagged 0 stayed where the potentials put them, and those tagged 2 moved as one body. The undoped stacks' and crystalline oxides' values were calculated beforehand in the DFT code, with the same PAW files. A threshold shift is the vacuum step of a blank, which is the same stack with a layer of HfO₂, less this stack's.", "check_against_measurements": "This method missed its check: for six elements, differences between mean shifts were 0.32 V off, where 0.25 was allowed and predicting no change gives 0.44. That supports a large change's direction, and not its size. The other quantities are unchecked. No measured shift was compared for Lu. No measured shift was compared for Rb.", "limits": "There is no silicon channel, gate metal or fixed charge, and the layer was put at the interface by hand. The potentials have no explicit long-range electrostatics. PET-MAD's energies favour large dipoles more than r²SCAN's do, so it probably exaggerates differences between layers. The slab's free faces can set its gap. The melt's height is fixed by an assumed volume for each oxide, which the added thickness mostly repeats.", "note": "This is one small glass. Its step scatters from glass to glass by 0.6 to 1.2 V, depending on the layer, so only the mean of many is a prediction. A state's shares are as the DFT code divides it among the atoms, and another division would give other shares.", "zero_of_the_shifts": "The blank only adds HfO₂ to HfO₂, which should shift nothing, yet its vacuum step lies 0.26 ± 0.05 V from that of the stack with no layer, for an unknown cause. So the zero of these shifts is unsure by about that much, and those from the blank were mostly more negative than the measured ones.", "threshold_shift_of_all_cells_V": {"mean": -0.663, "standard_error": 0.092, "cells": 127, "mean_from_the_stack_with_no_layer": -0.401}, "r2SCAN": {"vacuum_step_hafnia_less_silica_eV": 0.147, "slab_gap_eV": 4.123, "highest_filled_state_shares": {"O": 0.95, "Si": 0.0, "Hf": 0.04, "Lu": 0.0, "Rb": 0.0}, "lowest_empty_state_shares": {"O": 0.65, "Si": 0.3, "Hf": 0.0, "Lu": 0.01, "Rb": 0.05}, "threshold_shift_V": -1.564, "largest_force_left_eV_per_angstrom": 1.414, "dopants": {"Lu": {"effective_coordination_number": 5.29, "oxygen_bond_angstrom": 2.206, "share_of_its_oxygens_on_Si": 0.65, "share_of_its_oxygens_on_Hf": 0.58}, "Rb": {"effective_coordination_number": 6.19, "oxygen_bond_angstrom": 3.076, "share_of_its_oxygens_on_Si": 1.0, "share_of_its_oxygens_on_Hf": 0.07}}, "Si_O_Si_bridges": 38, "oxygens_on_one_Si": 20, "O_O_bonds": 0}, "structure_from_the_learned_potentials": {"cell_angstrom": [10.5, 10.5, 29.0], "elements": "O O O O O O Si O O O O O Si Si O O Si O O Si O O Si Si O O O Si O Si Si O O O O O Si O O O Si O O Si Si Si O Si Si Si Si Si O O Si Si O O O O O Si O O Si O O O O O O O Hf O Hf Hf O Hf Hf Hf O Hf O O O O O O O Hf Hf O Hf Hf O O O O Hf O O O Hf O O O O Hf O O O O O Hf O O O Hf Hf Hf O Hf O O O Hf Hf O O O O O O O O O O Hf Hf O O O Hf O O O Lu O O Rb Lu O O O Lu O Lu Lu O O Rb Lu", "tags": "110111010000111101000011111101010110011010100010111110011111100110000001211121212222122121212111212211212112111221112111122221221122122221211122111111111111111111", "positions_angstrom": [[5.867, 2.947, 11.072], [2.234, 1.708, 9.379], [5.738, 10.232, 6.197], [10.038, 0.268, 13.458], [9.184, 5.662, 16.279], [4.159, 0.195, 10.636], [6.43, 6.566, 7.425], [1.876, 9.939, 16.581], [1.25, 0.537, 7.31], [0.655, 1.933, 5.19], [3.642, 8.702, 6.635], [6.142, 5.999, 8.947], [2.878, 6.146, 11.833], [5.134, 6.937, 9.964], [10.046, 1.402, 9.004], [2.368, 7.645, 11.42], [0.728, 7.141, 7.826], [6.72, 0.369, 10.766], [9.621, 7.134, 5.28], [8.644, 1.46, 8.164], [10.139, 5.967, 7.584], [3.02, 0.403, 5.517], [3.488, 9.59, 16.629], [7.521, 9.756, 15.74], [5.227, 9.659, 12.68], [0.278, 4.893, 13.784], [0.608, 9.546, 11.398], [5.571, 7.567, 16.34], [0.461, 9.756, 5.084], [5.492, 9.845, 11.132], [0.999, 1.764, 8.347], [9.342, 1.986, 15.674], [2.16, 6.698, 7.174], [0.746, 7.448, 9.441], [8.322, 2.263, 11.707], [4.944, 6.432, 6.711], [1.363, 0.512, 5.694], [7.657, 2.331, 9.149], [0.879, 1.814, 11.815], [7.773, 0.113, 7.938], [3.162, 0.348, 9.396], [8.379, 9.39, 5.768], [2.646, 6.075, 13.485], [7.14, 9.61, 6.825], [4.124, 10.233, 6.575], [3.674, 7.267, 7.346], [3.781, 2.573, 12.746], [10.28, 2.947, 6.175], [1.478, 8.545, 10.436], [0.826, 0.335, 12.451], [1.27, 6.073, 14.426], [7.154, 1.962, 10.679], [2.074, 4.866, 11.324], [0.056, 8.493, 7.231], [9.87, 8.713, 5.778], [6.383, 3.627, 14.708], [2.101, 0.183, 13.493], [2.232, 9.532, 9.405], [4.45, 6.144, 11.216], [5.719, 3.134, 16.057], [5.58, 4.479, 13.499], [9.252, 5.818, 6.227], [8.962, 2.128, 6.713], [5.804, 8.361, 10.451], [5.27, 3.161, 12.565], [9.746, 4.379, 5.584], [3.961, 7.389, 8.941], [6.796, 8.162, 7.488], [7.65, 5.815, 6.633], [4.055, 0.388, 8.068], [0.745, 3.134, 7.49], [0.518, 7.471, 14.626], [5.296, 6.656, 22.385], [7.63, 9.715, 19.587], [5.05, 5.611, 18.269], [8.609, 0.514, 18.481], [5.295, 2.772, 23.859], [6.945, 3.343, 19.884], [3.545, 4.068, 23.489], [0.035, 2.894, 19.683], [1.796, 2.773, 23.861], [7.046, 9.319, 23.486], [0.046, 0.289, 22.1], [7.045, 2.818, 21.904], [7.314, 2.195, 18.317], [5.298, 8.024, 23.856], [5.295, 10.464, 23.911], [6.823, 8.263, 15.567], [3.543, 2.817, 21.904], [1.862, 5.182, 17.917], [3.545, 9.318, 23.486], [10.279, 9.479, 18.516], [7.043, 4.068, 23.489], [0.172, 8.023, 19.826], [3.64, 9.507, 18.268], [1.726, 4.091, 19.673], [3.545, 0.29, 22.097], [5.114, 4.292, 19.91], [8.793, 6.654, 22.387], [0.049, 8.069, 21.9], [1.832, 9.33, 20.05], [8.939, 1.529, 20.24], [0.046, 9.316, 23.488], [1.743, 1.596, 20.273], [3.546, 5.541, 22.099], [0.092, 1.434, 18.182], [5.312, 1.816, 20.146], [1.795, 6.654, 22.384], [9.144, 9.629, 15.959], [7.022, 5.146, 18.611], [5.722, 7.768, 17.969], [8.796, 8.023, 23.857], [8.795, 10.465, 23.916], [7.14, 7.879, 19.535], [3.304, 1.58, 18.238], [3.245, 6.685, 18.26], [0.046, 2.816, 21.907], [10.043, 3.89, 15.582], [1.741, 0.274, 18.67], [3.533, 2.932, 19.738], [10.491, 4.041, 17.728], [5.296, 1.405, 22.386], [3.546, 8.068, 21.902], [1.795, 5.214, 23.912], [5.295, 5.214, 23.913], [8.974, 5.545, 18.311], [1.795, 1.404, 22.388], [8.797, 2.774, 23.861], [5.243, 7.033, 20.218], [7.98, 3.78, 14.567], [8.792, 5.214, 23.915], [7.044, 5.54, 22.099], [1.826, 6.872, 20.331], [7.049, 8.069, 21.901], [1.795, 8.023, 23.855], [7.048, 0.292, 22.098], [1.796, 10.464, 23.914], [3.427, 8.021, 19.755], [0.044, 4.068, 23.49], [6.087, 2.171, 13.643], [0.362, 6.692, 18.253], [8.883, 6.907, 20.258], [8.797, 1.406, 22.389], [0.043, 5.541, 22.101], [7.227, 10.499, 14.374], [8.941, 4.133, 19.88], [0.515, 0.71, 15.358], [6.989, 0.024, 17.069], [1.175, 2.688, 14.901], [9.895, 4.282, 10.437], [8.328, 1.637, 13.741], [4.279, 0.33, 15.906], [5.445, 5.972, 16.265], [8.342, 7.486, 17.941], [5.412, 1.545, 17.405], [4.137, 8.286, 15.919], [4.219, 0.578, 13.772], [1.772, 3.348, 12.899], [3.63, 4.167, 17.903], [1.549, 5.396, 15.912], [8.622, 8.321, 12.933], [9.983, 7.756, 16.503]]}, "structure_after_r2SCAN": {"cell_angstrom": [10.5, 10.5, 29.0], "elements": "O O O O O O Si O O O O O Si Si O O Si O O Si O O Si Si O O O Si O Si Si O O O O O Si O O O Si O O Si Si Si O Si Si Si Si Si O O Si Si O O O O O Si O O Si O O O O O O O Hf O Hf Hf O Hf Hf Hf O Hf O O O O O O O Hf Hf O Hf Hf O O O O Hf O O O Hf O O O O Hf O O O O O Hf O O O Hf Hf Hf O Hf O O O Hf Hf O O O O O O O O O O Hf Hf O O O Hf O O O Lu O O Rb Lu O O O Lu O Lu Lu O O Rb Lu", "tags": "110111010000111101000011111101010110011010100010111110011111100110000001211121212222122121212111212211212112111221112111122221221122122221211122111111111111111111", "positions_angstrom": [[6.036, 2.844, 11.192], [2.257, 1.691, 9.354], [5.738, 10.232, 6.197], [10.24, 0.189, 13.508], [9.678, 5.41, 16.26], [4.278, 0.191, 10.621], [6.43, 6.566, 7.425], [2.44, 9.478, 16.439], [1.25, 0.537, 7.31], [0.655, 1.933, 5.19], [3.642, 8.702, 6.635], [6.142, 5.999, 8.947], [3.042, 6.036, 11.784], [5.178, 6.952, 9.927], [10.055, 1.375, 8.989], [2.427, 7.507, 11.392], [0.728, 7.141, 7.826], [6.873, 0.306, 10.727], [9.621, 7.134, 5.28], [8.644, 1.46, 8.164], [10.139, 5.967, 7.584], [3.02, 0.403, 5.517], [4.066, 9.144, 16.477], [8.04, 9.526, 15.667], [5.416, 9.477, 12.595], [0.606, 4.702, 13.74], [0.696, 9.43, 11.423], [6.296, 7.241, 16.16], [0.461, 9.756, 5.084], [5.623, 9.81, 11.059], [0.999, 1.764, 8.347], [9.63, 1.864, 15.618], [2.16, 6.698, 7.174], [0.77, 7.432, 9.434], [8.52, 2.175, 11.713], [4.944, 6.432, 6.711], [1.363, 0.512, 5.694], [7.705, 2.336, 9.172], [1.092, 1.653, 11.782], [7.773, 0.113, 7.938], [3.21, 0.343, 9.429], [8.379, 9.39, 5.768], [2.953, 5.931, 13.426], [7.14, 9.61, 6.825], [4.124, 10.233, 6.575], [3.674, 7.267, 7.346], [3.999, 2.432, 12.853], [10.28, 2.947, 6.175], [1.565, 8.466, 10.444], [0.989, 0.205, 12.477], [1.605, 5.877, 14.383], [7.304, 1.903, 10.723], [2.268, 4.738, 11.272], [0.056, 8.493, 7.231], [9.87, 8.713, 5.778], [6.754, 4.194, 14.938], [2.285, -0.003, 13.466], [2.314, 9.5, 9.452], [4.593, 6.15, 11.194], [6.146, 3.275, 16.184], [5.839, 4.267, 13.556], [9.252, 5.818, 6.227], [8.962, 2.128, 6.713], [5.898, 8.371, 10.291], [5.541, 2.881, 12.755], [9.746, 4.379, 5.584], [3.961, 7.389, 8.941], [6.796, 8.162, 7.488], [7.65, 5.815, 6.633], [4.055, 0.388, 8.068], [0.745, 3.134, 7.49], [0.845, 7.266, 14.56], [5.902, 6.191, 22.241], [8.089, 9.304, 19.409], [5.657, 4.869, 17.792], [9.115, 0.043, 18.309], [5.902, 2.307, 23.714], [7.512, 2.902, 19.739], [4.152, 3.603, 23.344], [0.597, 2.427, 19.502], [2.402, 2.308, 23.716], [7.653, 8.854, 23.342], [0.652, -0.176, 21.956], [7.652, 2.354, 21.76], [7.862, 1.776, 18.168], [5.905, 7.559, 23.712], [5.902, 10.0, 23.766], [7.569, 7.96, 15.469], [4.15, 2.352, 21.759], [2.403, 4.753, 17.783], [4.152, 8.854, 23.342], [10.853, 9.077, 18.462], [7.65, 3.603, 23.344], [0.803, 7.589, 19.72], [4.248, 8.949, 18.09], [2.285, 3.623, 19.526], [4.152, -0.174, 21.952], [5.638, 3.828, 19.54], [9.4, 6.19, 22.242], [0.656, 7.604, 21.756], [2.473, 8.83, 19.88], [9.577, 1.027, 20.053], [0.652, 8.851, 23.343], [2.29, 1.119, 20.11], [4.153, 5.076, 21.955], [0.726, 1.011, 17.898], [5.907, 1.411, 20.044], [2.402, 6.19, 22.24], [9.626, 9.533, 16.146], [7.606, 4.687, 18.449], [6.328, 7.088, 17.757], [9.403, 7.558, 23.713], [9.402, 10.0, 23.771], [7.685, 7.44, 19.447], [3.942, 1.039, 18.175], [3.954, 6.064, 18.091], [0.653, 2.351, 21.762], [10.425, 3.671, 15.528], [2.325, -0.221, 18.525], [4.066, 2.453, 19.596], [11.003, 3.679, 17.622], [5.903, 0.94, 22.241], [4.153, 7.603, 21.757], [2.402, 4.749, 23.767], [5.902, 4.75, 23.769], [9.544, 5.172, 18.278], [2.402, 0.94, 22.244], [9.404, 2.309, 23.717], [5.858, 6.664, 20.145], [8.24, 3.809, 14.57], [9.398, 4.749, 23.77], [7.651, 5.076, 21.954], [2.441, 6.372, 20.168], [7.656, 7.604, 21.756], [2.402, 7.558, 23.711], [7.655, -0.172, 21.954], [2.403, 9.999, 23.769], [4.059, 7.465, 19.578], [0.651, 3.604, 23.346], [6.253, 1.735, 13.642], [0.953, 6.325, 18.131], [9.467, 6.458, 20.128], [9.404, 0.941, 22.245], [0.65, 5.076, 21.956], [7.737, 10.206, 14.285], [9.51, 3.664, 19.78], [0.852, 0.534, 15.394], [7.339, -0.342, 16.969], [1.541, 2.489, 14.877], [10.011, 4.28, 10.568], [8.481, 1.601, 13.78], [4.766, -0.036, 15.8], [6.402, 5.658, 15.733], [8.898, 7.132, 17.887], [5.918, 1.265, 17.201], [4.843, 7.888, 15.745], [4.416, 0.373, 13.724], [2.037, 3.171, 12.846], [4.041, 3.568, 17.622], [2.012, 5.191, 15.823], [8.83, 8.194, 12.697], [10.485, 7.506, 16.499]]}, "run_times": ["melt and quench of 2 cells with the learned potential PET-MAD, 64 runs (162 atoms): 2,003 to 5,338 s each on 4 vCPUs (AMD EPYC, Intel Xeon).", "r²SCAN relaxation, 128 runs (162 atoms): 145 to 901 s each on 16 vCPUs (AMD EPYC, Intel Xeon).", "HSE06 single point, 4 runs (162 atoms): 586 to 920 s each on 16 vCPUs (AMD EPYC, Intel Xeon)."]}